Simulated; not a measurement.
{"pair": "Cu–Y", "atomic_numbers": [29, 39], "series": ["Short-range repulsion between Cu and another atom", "Short-range repulsion between Y and another atom"], "about": "The energy of two neutral atoms as they're pushed together, over that of the separate atoms in the same method. It sets how an ion scatters and slows in plasma etching, sputtering and implantation. Each value is that of the lowest electronic state found with the nuclei at rest. A real collision can be too fast to stay in that state, and can eject electrons, and in a solid the neighbours change the last few eV.", "method": "All-electron calculations in PySCF, spin-unrestricted, with scalar relativity (spin-free X2C), Gaussian nuclei, density fitting and no spin–orbit coupling. The basis is Dyall's uncontracted all-electron triple-zeta one, to which we added even-tempered diffuse functions, and d and f functions in its gaps. It has no counterpoise correction. Of the functionals, r²SCAN is the main one, and only ωB97M-V has a term for dispersion.", "search": "At each distance r²SCAN searched the spins and the numbers of filled σ, π, δ and φ orbitals, in the like double-zeta basis, with real orbitals and the symmetry C2v. It moved one electron at a time, tried the neighbouring distances' configurations and orbitals, and tried opposite spins on the two atoms. The other methods ranked up to twelve of its configurations within 2 eV of its lowest, in that basis. Its own lowest few and each of theirs were then run in the triple-zeta basis, where each method gives its lowest. They all start from r²SCAN's orbitals, so they can miss a state that it puts higher or lacks, as where Hartree–Fock would part the two spins further, or slide into another of the same symmetry. No solution's stability was tested, so one may be a saddle point, and too high. For each free atom, up to eight within 2 eV were run in every method. A d-block atom was also run from every high-spin filling of its s and d orbitals, and of their hybrids. Under about 100 eV, Hartree–Fock then made a like search of its own for the pair, and gives the lower of its two results. MP2 and CCSD(T) weren't run on that search's states.", "correlated_methods": "CCSD(T) is unrestricted MP2 in the triple-zeta basis, plus the difference between CCSD(T) and MP2 in the double-zeta one, without its highest empty orbitals. For the pair it's the lowest over the configurations that are lowest in r²SCAN, ωB97M-V or MP2. A run with an amplitude over 0.6 has broken down, and isn't counted, for the pair or for an atom. CCSD(T) also needs the same Hartree–Fock determinant in both bases. So under 100 eV it isn't given where a jump in the difference between their MP2 correlation energies suggests otherwise, as at about 0.2% of points. MP2 and CCSD(T) correlate the outer 28 of the 68 electrons, and are given only at distances where a gap still lies between those and the rest. In MP2 tests of four heavy pairs that freeze shallow shells, that raised the repulsion by up to 4% at 20 to 110 eV, and by up to 16% at a few eV.", "formulas": "ZBL, Kr–C and Molière aren't calculations of this pair. They're the general screened Coulomb formulas that simulators of sputtering and implantation use, with the last two on Firsov's screening length, as in SDTrimSP's manual (Mutzke et al., report IPP 2019-02).", "numerical_checks": "A sample of 89 pairs was searched again, about twice as widely. Atoms with open d shells are the hardest to search, and there is one such atom in 39 of those pairs, and two in 14. Of the sample's 1845 distances, the second search was over 0.05 eV lower at 5 (at worst by 0.08 eV, for Mg–La at 2.2 Å, or 4% of its energy of 2.11 eV), and the first at 4 (at worst by 0.12 eV, for Br–Zr at 2 Å, or 7.1% of its energy of -1.67 eV). At 24 test geometries of 12 pairs, a much finer grid, exact integrals on the same density, and dropping fewer nearly dependent functions each moved r²SCAN's repulsion by at most 0.004 eV, and at most 0.7%.", "lab_check": "This sort of pair hasn't been checked against measurements, which we have only for pairs of noble gases. Pairs of noble gases missed our check against 26 curves of 14 pairs, which were fitted to the scattering of fast beams between 1954 and 1974, and mostly come from one review (Leonas, Sov. Phys. Usp. 15, 266 (1973)). At the middles of those curves, from 0.4 to 78 eV, r²SCAN's closest approach is off by a mean 5.4% (the mark was 5%, the signed mean is +3.7% and the worst 13%), CCSD(T)'s by 5.4% and the ZBL formula's by 9.7%. In its changes between pairs, of a mean 0.61 Å, r²SCAN is off by 21% (the mark was a third), with the right sign in 219 of the 222 over 0.1 Å.", "doubts": ["Some of these results are doubtful; see the notes after them."], "free_atoms_in_r²SCAN": {"Cu": {"spin": 1, "highest_filled_level_eV": -4.91}, "Y": {"spin": 1, "highest_filled_level_eV": -3.2}}, "energies_eV": [{"distance_Å": 0.25, "r²SCAN": 11437.7, "LDA": 11414.5, "PBE0": 11431.0, "ωB97M-V": 11436.9, "Hartree–Fock": 11441.1, "ZBL": 11557.7, "Kr–C": 11317.6, "Molière": 11363.2}, {"distance_Å": 0.3, "r²SCAN": 7390.1, "LDA": 7372.8, "PBE0": 7385.5, "ωB97M-V": 7390.1, "Hartree–Fock": 7393.6, "ZBL": 7472.5, "Kr–C": 7361.6, "Molière": 7665.8}, {"distance_Å": 0.35, "r²SCAN": 4932.5, "LDA": 4919.1, "PBE0": 4929.4, "ωB97M-V": 4932.9, "Hartree–Fock": 4935.0, "MP2": 4937.4, "CCSD(T)": 4936.0, "ZBL": 5044.4, "Kr–C": 4987.4, "Molière": 5411.2}, {"distance_Å": 0.4, "r²SCAN": 3442.3, "LDA": 3430.9, "PBE0": 3440.9, "ωB97M-V": 3443.6, "Hartree–Fock": 3449.6, "MP2": 3447.3, "CCSD(T)": 3447.5, "ZBL": 3522.1, "Kr–C": 3485.9, "Molière": 3943.0}, {"distance_Å": 0.45, "r²SCAN": 2456.3, "LDA": 2446.1, "PBE0": 2454.5, "ωB97M-V": 2457.2, "Hartree–Fock": 2461.3, "MP2": 2461.3, "CCSD(T)": 2460.4, "ZBL": 2526.8, "Kr–C": 2498.2, "Molière": 2939.5}, {"distance_Å": 0.5, "r²SCAN": 1791.6, "LDA": 1783.0, "PBE0": 1789.8, "ωB97M-V": 1792.3, "Hartree–Fock": 1794.5, "MP2": 1796.0, "CCSD(T)": 1794.6, "ZBL": 1853.3, "Kr–C": 1828.0, "Molière": 2228.7}, {"distance_Å": 0.6, "r²SCAN": 1011.0, "LDA": 1005.5, "PBE0": 1010.8, "ωB97M-V": 1012.8, "Hartree–Fock": 1015.4, "MP2": 1016.0, "CCSD(T)": 1014.9, "ZBL": 1050.1, "Kr–C": 1029.0, "Molière": 1327.5}, {"distance_Å": 0.7, "r²SCAN": 550.9, "LDA": 547.3, "PBE0": 550.7, "ωB97M-V": 552.1, "Hartree–Fock": 552.1, "MP2": 553.0, "CCSD(T)": 552.0, "ZBL": 627.0, "Kr–C": 610.3, "Molière": 817.0}, {"distance_Å": 0.8, "r²SCAN": 311.0, "LDA": 308.5, "PBE0": 311.1, "ωB97M-V": 312.2, "Hartree–Fock": 312.1, "MP2": 312.3, "CCSD(T)": 311.7, "ZBL": 389.2, "Kr–C": 376.3, "Molière": 514.1}, {"distance_Å": 0.9, "r²SCAN": 184.2, "LDA": 182.4, "PBE0": 184.6, "ωB97M-V": 185.4, "Hartree–Fock": 185.8, "MP2": 185.3, "CCSD(T)": 184.9, "ZBL": 249.0, "Kr–C": 238.9, "Molière": 328.8}, {"distance_Å": 1.0, "r²SCAN": 113.1, "LDA": 111.5, "PBE0": 113.6, "ωB97M-V": 114.2, "Hartree–Fock": 115.2, "MP2": 114.0, "CCSD(T)": 113.8, "ZBL": 163.2, "Kr–C": 155.1, "Molière": 213.0}, {"distance_Å": 1.1, "r²SCAN": 70.62, "LDA": 69.2, "PBE0": 71.21, "ωB97M-V": 71.78, "Hartree–Fock": 73.22, "MP2": 71.29, "CCSD(T)": 71.45, "ZBL": 109.3, "Kr–C": 102.4, "Molière": 139.4}, {"distance_Å": 1.2, "r²SCAN": 44.19, "LDA": 42.91, "PBE0": 44.87, "ωB97M-V": 45.39, "Hartree–Fock": 47.16, "MP2": 44.65, "CCSD(T)": 45.1, "ZBL": 74.61, "Kr–C": 68.51, "Molière": 91.98}, {"distance_Å": 1.3, "r²SCAN": 27.5, "LDA": 26.33, "PBE0": 28.25, "ωB97M-V": 28.72, "Hartree–Fock": 30.7, "MP2": 27.81, "CCSD(T)": 28.44, "ZBL": 51.79, "Kr–C": 46.31, "Molière": 61.12}, {"distance_Å": 1.4, "r²SCAN": 16.95, "LDA": 15.89, "PBE0": 17.75, "ωB97M-V": 18.17, "Hartree–Fock": 20.28, "MP2": 17.23, "CCSD(T)": 17.92, "ZBL": 36.51, "Kr–C": 31.56, "Molière": 40.85}, {"distance_Å": 1.5, "r²SCAN": 10.31, "LDA": 9.327, "PBE0": 11.12, "ωB97M-V": 11.52, "Hartree–Fock": 13.68, "MP2": 10.67, "CCSD(T)": 11.28, "ZBL": 26.11, "Kr–C": 21.65, "Molière": 27.45}, {"distance_Å": 1.6, "r²SCAN": 6.126, "LDA": 5.206, "PBE0": 6.924, "ωB97M-V": 7.303, "Hartree–Fock": 9.453, "MP2": 6.451, "CCSD(T)": 7.081, "ZBL": 18.91, "Kr–C": 14.93, "Molière": 18.52}, {"distance_Å": 1.8, "r²SCAN": 1.637, "LDA": 0.681, "PBE0": 2.357, "ωB97M-V": 2.63, "Hartree–Fock": 4.866, "MP2": 1.631, "CCSD(T)": 2.346, "ZBL": 10.28, "Kr–C": 7.201, "Molière": 8.532}, {"distance_Å": 2.0, "r²SCAN": -0.485, "LDA": -1.34, "PBE0": 0.168, "ωB97M-V": 0.314, "Hartree–Fock": 2.702, "MP2": -0.422, "CCSD(T)": -0.121, "ZBL": 5.81, "Kr–C": 3.52, "Molière": 3.979}, {"distance_Å": 2.2, "r²SCAN": -1.588, "LDA": -2.384, "PBE0": -1.01, "ωB97M-V": -0.985, "Hartree–Fock": 1.386, "MP2": -1.525, "CCSD(T)": -1.351, "ZBL": 3.389, "Kr–C": 1.739, "Molière": 1.875}], "closest_approach": {"about": "The turning point of a head-on collision with that energy in the centre-of-mass frame, by interpolating each method's energies.", "values": [{"energy_eV": 1, "distance_Å": {"r²SCAN": 1.847, "LDA": 1.779, "PBE0": 1.908, "ωB97M-V": 1.928, "MP2": 1.847, "CCSD(T)": 1.892, "ZBL": 2.687, "Kr–C": 2.359, "Molière": 2.369}, "formulas'_errors_in_%_of_r²SCAN's_distance": {"ZBL": 45.5, "Kr–C": 27.7, "Molière": 28.3}, "of_the_methods_but_Hartree–Fock": {"spread_in_%_of_r²SCAN's_distance": 8.1, "against_ZBL": "all stop the atoms closer together"}}, {"energy_eV": 3, "distance_Å": {"r²SCAN": 1.721, "LDA": 1.678, "PBE0": 1.761, "ωB97M-V": 1.778, "Hartree–Fock": 1.966, "MP2": 1.724, "CCSD(T)": 1.763, "ZBL": 2.247, "Kr–C": 2.045, "Molière": 2.075}, "formulas'_errors_in_%_of_r²SCAN's_distance": {"ZBL": 30.5, "Kr–C": 18.8, "Molière": 20.6}, "of_the_methods_but_Hartree–Fock": {"spread_in_%_of_r²SCAN's_distance": 5.8, "against_ZBL": "all stop the atoms closer together"}}, {"energy_eV": 10, "distance_Å": {"r²SCAN": 1.506, "LDA": 1.487, "PBE0": 1.523, "ωB97M-V": 1.531, "Hartree–Fock": 1.584, "MP2": 1.513, "CCSD(T)": 1.526, "ZBL": 1.809, "Kr–C": 1.709, "Molière": 1.759}, "formulas'_errors_in_%_of_r²SCAN's_distance": {"ZBL": 20.1, "Kr–C": 13.5, "Molière": 16.8}, "of_the_methods_but_Hartree–Fock": {"spread_in_%_of_r²SCAN's_distance": 2.9, "against_ZBL": "all stop the atoms closer together"}}, {"energy_eV": 30, "distance_Å": {"r²SCAN": 1.282, "LDA": 1.273, "PBE0": 1.287, "ωB97M-V": 1.29, "Hartree–Fock": 1.305, "MP2": 1.284, "CCSD(T)": 1.288, "ZBL": 1.458, "Kr–C": 1.413, "Molière": 1.478}, "formulas'_errors_in_%_of_r²SCAN's_distance": {"ZBL": 13.8, "Kr–C": 10.3, "Molière": 15.3}, "of_the_methods_but_Hartree–Fock": {"spread_in_%_of_r²SCAN's_distance": 1.3, "against_ZBL": "all stop the atoms closer together"}}, {"energy_eV": 100, "distance_Å": {"r²SCAN": 1.026, "LDA": 1.023, "PBE0": 1.027, "ωB97M-V": 1.028, "Hartree–Fock": 1.031, "MP2": 1.028, "CCSD(T)": 1.027, "ZBL": 1.123, "Kr–C": 1.106, "Molière": 1.18}, "formulas'_errors_in_%_of_r²SCAN's_distance": {"ZBL": 9.5, "Kr–C": 7.8, "Molière": 15.0}, "of_the_methods_but_Hartree–Fock": {"spread_in_%_of_r²SCAN's_distance": 0.6, "against_ZBL": "all stop the atoms closer together"}}, {"energy_eV": 300, "distance_Å": {"r²SCAN": 0.807, "LDA": 0.805, "PBE0": 0.807, "ωB97M-V": 0.807, "Hartree–Fock": 0.807, "MP2": 0.807, "CCSD(T)": 0.807, "ZBL": 0.858, "Kr–C": 0.849, "Molière": 0.921}, "formulas'_errors_in_%_of_r²SCAN's_distance": {"ZBL": 6.3, "Kr–C": 5.3, "Molière": 14.2}, "of_the_methods_but_Hartree–Fock": {"spread_in_%_of_r²SCAN's_distance": 0.3, "against_ZBL": "all stop the atoms closer together"}}, {"energy_eV": 1000, "distance_Å": {"r²SCAN": 0.602, "LDA": 0.601, "PBE0": 0.602, "ωB97M-V": 0.602, "Hartree–Fock": 0.603, "MP2": 0.603, "CCSD(T)": 0.603, "ZBL": 0.609, "Kr–C": 0.605, "Molière": 0.658}, "formulas'_errors_in_%_of_r²SCAN's_distance": {"ZBL": 1.2, "Kr–C": 0.6, "Molière": 9.3}, "of_the_methods_but_Hartree–Fock": {"spread_in_%_of_r²SCAN's_distance": 0.3, "against_ZBL": "all stop the atoms closer together"}}, {"energy_eV": 3000, "distance_Å": {"r²SCAN": 0.42, "LDA": 0.4195, "PBE0": 0.4199, "ωB97M-V": 0.42, "Hartree–Fock": 0.4203, "MP2": 0.4202, "CCSD(T)": 0.4202, "ZBL": 0.4237, "Kr–C": 0.4221, "Molière": 0.4464}, "formulas'_errors_in_%_of_r²SCAN's_distance": {"ZBL": 0.9, "Kr–C": 0.5, "Molière": 6.3}, "of_the_methods_but_Hartree–Fock": {"spread_in_%_of_r²SCAN's_distance": 0.2, "against_ZBL": "all stop the atoms closer together"}}]}, "momentum_transfer_cross_section": {"about": "The classical scattering integral of 1 − cos θ over the impact area, at that energy in the centre-of-mass frame, by our own quadrature. A calculated curve counts only where it's positive, so the pair's attraction is left out. The nuclear stopping is the energy that the moving atom loses to one at rest, integrated over the impact area, and so is that area times half its loss in a head-on collision. It's for the elements' mean masses, and leaves out electronic stopping.", "values": [{"energy_eV": 100, "area_Å²": {"r²SCAN": 3.82, "LDA": 3.8, "PBE0": 3.83, "ωB97M-V": 3.84, "MP2": 3.83, "CCSD(T)": 3.84, "ZBL": 4.64, "Kr–C": 4.47, "Molière": 5.02}, "formulas'_errors_in_%_of_r²SCAN's_area": {"ZBL": 21.4, "Kr–C": 17.1, "Molière": 31.4}, "nuclear_stopping": {"Cu on Y": {"energy_in_the_laboratory_eV": 171, "eV_Å²": {"r²SCAN": 319.0, "ZBL": 387.0}}, "Y on Cu": {"energy_in_the_laboratory_eV": 240, "eV_Å²": {"r²SCAN": 446.0, "ZBL": 541.0}}}}, {"energy_eV": 300, "area_Å²": {"r²SCAN": 2.41, "LDA": 2.4, "PBE0": 2.41, "ωB97M-V": 2.41, "MP2": 2.42, "CCSD(T)": 2.41, "ZBL": 2.78, "Kr–C": 2.72, "Molière": 3.17}, "formulas'_errors_in_%_of_r²SCAN's_area": {"ZBL": 15.3, "Kr–C": 13.0, "Molière": 31.4}, "nuclear_stopping": {"Cu on Y": {"energy_in_the_laboratory_eV": 514, "eV_Å²": {"r²SCAN": 603.0, "ZBL": 695.0}}, "Y on Cu": {"energy_in_the_laboratory_eV": 720, "eV_Å²": {"r²SCAN": 844.0, "ZBL": 972.0}}}}, {"energy_eV": 1000, "area_Å²": {"r²SCAN": 1.37, "LDA": 1.37, "PBE0": 1.37, "ωB97M-V": 1.37, "MP2": 1.38, "CCSD(T)": 1.37, "ZBL": 1.46, "Kr–C": 1.44, "Molière": 1.71}, "formulas'_errors_in_%_of_r²SCAN's_area": {"ZBL": 6.3, "Kr–C": 4.8, "Molière": 24.4}, "nuclear_stopping": {"Cu on Y": {"energy_in_the_laboratory_eV": 1715, "eV_Å²": {"r²SCAN": 1140.0, "ZBL": 1220.0}}, "Y on Cu": {"energy_in_the_laboratory_eV": 2399, "eV_Å²": {"r²SCAN": 1600.0, "ZBL": 1700.0}}}}, {"energy_eV": 3000, "area_Å²": {"r²SCAN": 0.726, "LDA": 0.724, "PBE0": 0.725, "ωB97M-V": 0.726, "MP2": 0.727, "CCSD(T)": 0.727, "ZBL": 0.739, "Kr–C": 0.732, "Molière": 0.847}, "formulas'_errors_in_%_of_r²SCAN's_area": {"ZBL": 1.8, "Kr–C": 0.9, "Molière": 16.6}, "nuclear_stopping": {"Cu on Y": {"energy_in_the_laboratory_eV": 5144, "eV_Å²": {"r²SCAN": 1820.0, "ZBL": 1850.0}}, "Y on Cu": {"energy_in_the_laboratory_eV": 7197, "eV_Å²": {"r²SCAN": 2540.0, "ZBL": 2590.0}}}}]}, "electronic_states": {"about": "In r²SCAN. The screening is the energy as a share of the bare nuclei's repulsion. The spin is the excess of electrons with one spin over those with the other, or 2S. Where S² is well over S(S + 1), the determinant mixes several spin states, and its spin needn't be the true ground state's. Other methods' spins are given where their lowest configuration's differs. A dipole is positive if the second atom's end is. The next configuration's energy is over the lowest's, and is given only where one that was run lies within 1 eV. It has to differ in its numbers of σ, π, δ or φ electrons, or of doubly filled orbitals.", "values": [{"distance_Å": 0.25, "screening": 0.176, "electrons": "28 σ, 28 π, 12 δ", "spin": 0, "S²": 0.0, "highest_filled_level_eV": -4.46, "dipole_D": -1.25, "next_configuration_eV": 0.45, "starts_tried": 9}, {"distance_Å": 0.3, "screening": 0.136, "electrons": "28 σ, 28 π, 12 δ", "spin": 0, "S²": 0.0, "highest_filled_level_eV": -4.68, "dipole_D": 6.98, "starts_tried": 8}, {"distance_Å": 0.35, "screening": 0.106, "electrons": "28 σ, 28 π, 12 δ", "spin": 0, "S²": 0.0, "highest_filled_level_eV": -5.66, "dipole_D": 5.87, "starts_tried": 11}, {"distance_Å": 0.4, "screening": 0.0845, "electrons": "28 σ, 28 π, 12 δ", "spin": 0, "S²": 0.0, "highest_filled_level_eV": -6.18, "dipole_D": 3.81, "starts_tried": 6}, {"distance_Å": 0.45, "screening": 0.0679, "electrons": "28 σ, 28 π, 12 δ", "spin": 0, "S²": 0.0, "highest_filled_level_eV": -4.37, "dipole_D": 2.11, "starts_tried": 15}, {"distance_Å": 0.5, "screening": 0.055, "electrons": "28 σ, 28 π, 12 δ", "spin": 0, "S²": 0.0, "highest_filled_level_eV": -3.26, "dipole_D": 1.52, "next_configuration_eV": 0.59, "starts_tried": 20}, {"distance_Å": 0.6, "screening": 0.0372, "electrons": "29 σ, 29 π, 10 δ", "spin": 4, "S²": 6.01, "highest_filled_level_eV": -3.25, "dipole_D": 3.07, "next_configuration_eV": 0.19, "starts_tried": 25}, {"distance_Å": 0.7, "screening": 0.0237, "electrons": "30 σ, 30 π, 8 δ", "spin": 2, "S²": 2.02, "highest_filled_level_eV": -3.55, "dipole_D": 4.22, "next_configuration_eV": 0.34, "starts_tried": 20}, {"distance_Å": 0.8, "screening": 0.0153, "electrons": "30 σ, 30 π, 8 δ", "spin": 2, "S²": 2.02, "highest_filled_level_eV": -3.51, "dipole_D": 4.92, "next_configuration_eV": 0.68, "starts_tried": 19}, {"distance_Å": 0.9, "screening": 0.0102, "electrons": "30 σ, 30 π, 8 δ", "spin": 2, "S²": 2.02, "highest_filled_level_eV": -3.57, "dipole_D": 5.38, "next_configuration_eV": 0.76, "starts_tried": 18}, {"distance_Å": 1.0, "screening": 0.00694, "electrons": "30 σ, 30 π, 8 δ", "spin": 2, "S²": 2.04, "highest_filled_level_eV": -3.64, "dipole_D": 5.54, "next_configuration_eV": 0.75, "starts_tried": 17}, {"distance_Å": 1.1, "screening": 0.00477, "electrons": "30 σ, 30 π, 8 δ", "spin": 2, "S²": 2.08, "highest_filled_level_eV": -3.69, "dipole_D": 5.42, "next_configuration_eV": 0.7, "starts_tried": 16}, {"distance_Å": 1.2, "screening": 0.00326, "electrons": "30 σ, 30 π, 8 δ", "spin": 2, "S²": 2.12, "highest_filled_level_eV": -3.69, "dipole_D": 5.2, "next_configuration_eV": 0.65, "starts_tried": 16}, {"distance_Å": 1.3, "screening": 0.00219, "electrons": "30 σ, 30 π, 8 δ", "spin": 2, "S²": 2.16, "highest_filled_level_eV": -3.64, "dipole_D": 5.0, "next_configuration_eV": 0.57, "starts_tried": 16}, {"distance_Å": 1.4, "screening": 0.00146, "electrons": "30 σ, 30 π, 8 δ", "spin": 2, "S²": 2.16, "highest_filled_level_eV": -3.54, "dipole_D": 4.92, "next_configuration_eV": 0.48, "starts_tried": 16}, {"distance_Å": 1.5, "screening": 0.00095, "electrons": "30 σ, 30 π, 8 δ", "spin": 2, "S²": 2.14, "highest_filled_level_eV": -3.4, "dipole_D": 4.98, "next_configuration_eV": 0.36, "starts_tried": 16}, {"distance_Å": 1.6, "screening": 0.000602, "electrons": "30 σ, 30 π, 8 δ", "spin": 2, "S²": 2.1, "highest_filled_level_eV": -3.23, "dipole_D": 5.1, "next_configuration_eV": 0.21, "starts_tried": 18}, {"distance_Å": 1.8, "screening": 0.000181, "electrons": "31 σ, 29 π, 8 δ", "spin": 2, "S²": 2.01, "highest_filled_level_eV": -3.43, "dipole_D": 2.6, "spin_in_other_methods": {"MP2": 0, "CCSD(T)": 0}, "next_configuration_eV": 0.11, "starts_tried": 18}, {"distance_Å": 2.0, "screening": -5.95e-05, "electrons": "31 σ, 29 π, 8 δ", "spin": 2, "S²": 2.01, "highest_filled_level_eV": -3.25, "dipole_D": 2.18, "spin_in_other_methods": {"LDA": 0, "ωB97M-V": 0, "MP2": 0, "CCSD(T)": 0}, "next_configuration_eV": 0.04, "starts_tried": 20}, {"distance_Å": 2.2, "screening": -0.000215, "electrons": "32 σ, 28 π, 8 δ", "spin": 0, "S²": 0.71, "highest_filled_level_eV": -3.54, "dipole_D": 0.81, "spin_in_other_methods": {"Hartree–Fock": 2}, "next_configuration_eV": 0.14, "starts_tried": 20}]}, "convergence_with_the_basis": [{"distance_Å": 0.4, "r²SCAN_eV": {"double_zeta": 3483.6, "triple_zeta": 3442.3, "quadruple_zeta": 3438.0}, "triple_over_quadruple_in_%": 0.1}, {"distance_Å": 0.8, "r²SCAN_eV": {"double_zeta": 313.3, "triple_zeta": 311.0, "quadruple_zeta": 310.5}, "triple_over_quadruple_in_%": 0.2}, {"distance_Å": 1.3, "r²SCAN_eV": {"double_zeta": 27.81, "triple_zeta": 27.5, "quadruple_zeta": 27.35}, "triple_over_quadruple_in_%": 0.5}, {"distance_Å": 1.8, "r²SCAN_eV": {"double_zeta": 1.695, "triple_zeta": 1.637, "quadruple_zeta": 1.609}, "triple_over_quadruple_in_%": 1.8}], "against_VASP": {"about": "How close VASP's PAW files can come. These are other runs than those above: r²SCAN without spin and with Fermi smearing of 0.3 eV, for the pair and its atoms, so that both codes treat spin and occupations alike. The values are free energies. VASP had its PBE-made files, a cubic box of 11 Å and the stated cutoff. Its error is against PySCF with all electrons, and includes those of its frozen cores, its overlapping spheres, its cutoff and its box, and that of PySCF's basis. The box's reached 3.5% in tests with Cs, at 3 eV. VASP's error is given as a percentage only where the all-electron repulsion is over 3 eV. A null is a run that didn't converge or finish, as VASP's may not where its spheres overlap far.", "values": [{"distance_Å": 0.9, "all_electrons_eV": 184.5, "VASP_eV": {"Cu and Y_sv at 400 eV": 194.9, "Cu_pv and Y_sv at 400 eV": 257.3, "Cu_sv_GW and Y_sv_GW at 900 eV": 223.8}, "error_in_%": {"Cu and Y_sv at 400 eV": 5.7, "Cu_pv and Y_sv at 400 eV": 39.5, "Cu_sv_GW and Y_sv_GW at 900 eV": 21.3}}, {"distance_Å": 1.0, "all_electrons_eV": 113.3, "VASP_eV": {"Cu and Y_sv at 400 eV": 114.7, "Cu_pv and Y_sv at 400 eV": 159.9, "Cu_sv_GW and Y_sv_GW at 900 eV": 128.7}, "error_in_%": {"Cu and Y_sv at 400 eV": 1.2, "Cu_pv and Y_sv at 400 eV": 41.1, "Cu_sv_GW and Y_sv_GW at 900 eV": 13.6}}, {"distance_Å": 1.1, "all_electrons_eV": 70.81, "VASP_eV": {"Cu and Y_sv at 400 eV": 68.93, "Cu_pv and Y_sv at 400 eV": 105.1, "Cu_sv_GW and Y_sv_GW at 900 eV": 75.46}, "error_in_%": {"Cu and Y_sv at 400 eV": -2.7, "Cu_pv and Y_sv at 400 eV": 48.5, "Cu_sv_GW and Y_sv_GW at 900 eV": 6.6}}, {"distance_Å": 1.2, "all_electrons_eV": 44.34, "VASP_eV": {"Cu and Y_sv at 400 eV": 43.63, "Cu_pv and Y_sv at 400 eV": 67.76, "Cu_sv_GW and Y_sv_GW at 900 eV": 45.34}, "error_in_%": {"Cu and Y_sv at 400 eV": -1.6, "Cu_pv and Y_sv at 400 eV": 52.8, "Cu_sv_GW and Y_sv_GW at 900 eV": 2.2}}, {"distance_Å": 1.3, "all_electrons_eV": 27.59, "VASP_eV": {"Cu and Y_sv at 400 eV": 28.02, "Cu_pv and Y_sv at 400 eV": 40.24, "Cu_sv_GW and Y_sv_GW at 900 eV": 27.6}, "error_in_%": {"Cu and Y_sv at 400 eV": 1.6, "Cu_pv and Y_sv at 400 eV": 45.9, "Cu_sv_GW and Y_sv_GW at 900 eV": 0.0}}, {"distance_Å": 1.4, "all_electrons_eV": 16.97, "VASP_eV": {"Cu and Y_sv at 400 eV": 17.62, "Cu_pv and Y_sv at 400 eV": 22.77, "Cu_sv_GW and Y_sv_GW at 900 eV": 16.83}, "error_in_%": {"Cu and Y_sv at 400 eV": 3.8, "Cu_pv and Y_sv at 400 eV": 34.2, "Cu_sv_GW and Y_sv_GW at 900 eV": -0.9}}, {"distance_Å": 1.5, "all_electrons_eV": 10.25, "VASP_eV": {"Cu and Y_sv at 400 eV": 10.76, "Cu_pv and Y_sv at 400 eV": 12.6, "Cu_sv_GW and Y_sv_GW at 900 eV": 10.13}, "error_in_%": {"Cu and Y_sv at 400 eV": 5.0, "Cu_pv and Y_sv at 400 eV": 23.0, "Cu_sv_GW and Y_sv_GW at 900 eV": -1.1}}, {"distance_Å": 1.6, "all_electrons_eV": 5.965, "VASP_eV": {"Cu and Y_sv at 400 eV": 6.318, "Cu_pv and Y_sv at 400 eV": 6.85, "Cu_sv_GW and Y_sv_GW at 900 eV": 5.892}, "error_in_%": {"Cu and Y_sv at 400 eV": 5.9, "Cu_pv and Y_sv at 400 eV": 14.8, "Cu_sv_GW and Y_sv_GW at 900 eV": -1.2}}, {"distance_Å": 1.8, "all_electrons_eV": 1.365, "VASP_eV": {"Cu and Y_sv at 400 eV": 1.557, "Cu_pv and Y_sv at 400 eV": 1.532, "Cu_sv_GW and Y_sv_GW at 900 eV": 1.328}}, {"distance_Å": 2.0, "all_electrons_eV": -0.71, "VASP_eV": {"Cu and Y_sv at 400 eV": -0.603, "Cu_pv and Y_sv at 400 eV": -0.654, "Cu_sv_GW and Y_sv_GW at 900 eV": -0.73}}, {"distance_Å": 2.2, "all_electrons_eV": -1.674, "VASP_eV": {"Cu and Y_sv at 400 eV": -1.623, "Cu_pv and Y_sv at 400 eV": -1.659, "Cu_sv_GW and Y_sv_GW at 900 eV": -1.683}}]}, "notes_on_the_results": {"doubts": ["At 0.9, 1, 1.1, 1.2, 1.3, 1.4, 1.5, 1.6 Å a coupled-cluster amplitude is over 0.25, so one determinant describes the pair poorly, and MP2 and CCSD(T) are less sure there."]}, "run_times": ["a free atom's levels in PySCF, in r²SCAN and then Hartree–Fock, to choose its frozen core, 2 runs (1 atoms): 3 to 4 s each on 16 vCPUs (AMD EPYC).", "all-electron runs of a free atom in PySCF: a search of its configurations in r²SCAN, and then LDA, PBE0, ωB97M-V, Hartree–Fock, MP2 and CCSD(T), 2 runs (1 atoms): 24 to 101 s each on 16 vCPUs (AMD EPYC).", "all-electron runs of the pair at each distance in PySCF: a search of its configurations in r²SCAN, and then LDA, PBE0, ωB97M-V, Hartree–Fock, MP2 and CCSD(T) (2 atoms): 3,864 s on 32 vCPUs (AMD EPYC).", "a search of the pair's configurations, in all-electron Hartree–Fock in PySCF (2 atoms): 4,230 s on 16 vCPUs (Intel Xeon).", "all-electron runs of a free atom in PySCF, from each high-spin filling of its s and d orbitals: r²SCAN, LDA, PBE0, ωB97M-V, Hartree–Fock, MP2 and CCSD(T), 2 runs (1 atoms): 30 to 120 s each on 16 vCPUs (AMD EPYC).", "all-electron r²SCAN single points without spin in PySCF, of the pair and its atoms (2 atoms): 170 s on 16 vCPUs (Intel Xeon)."]}